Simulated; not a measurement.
{"material": "A free film of rock salt (Fm-3m) MgO with (110) faces, 10 layers of cations thick, in a 2×2 cell, at its crystal's own lattice, with 1 × (3 O replaced by 2 N) on each face of the cell", "series": ["A free film of rock salt (Fm-3m) MgO with (110) faces, 10 layers of cations thick, in a 2×2 cell, at its crystal's own lattice, with both faces ended alike. What changes is the ending."], "method": "Plane-wave PAW DFT in VASP 6.6.1, with static nuclei and a 600 eV cutoff, on a neutral periodic film of Mg40O34N4 with 14 Å of vacuum and a dipole correction. It was cut from the crystal's r²SCAN+rVV10 structure (indexed on a cell of 4.187, 4.187 and 4.187 Å at 90.0°, 90.0° and 90.0°), with a face of 5.921 × 8.374 Å at 90.0°. Energies are on a 3×1 k-mesh that is shifted off Γ. Levels are on a 3×2 one with Γ, which can miss a band's edge, and so are HSE06's energies, as differences from r²SCAN+rVV10's. One-shot HSE06 is HSE06's energy and levels on r²SCAN+rVV10's orbitals, without self-consistency. There is no vibrational energy, substrate or electrode. The learned potential PET-MAD, with an electrostatic term of ours, relaxed 747 arrangements of a face on 1 cut of the crystal, with the inside held, and then 48 whole films. With its steps, r²SCAN+rVV10 relaxed 4 structures, and this is the lowest that keeps the phase. The others ended +0.12, +0.24 and +0.24 eV from it. No larger cell was searched, and no other phase unless the film fell into it. Its cations were cut only as they can be in the face's smallest cell. Every atom was free, with no symmetry. The other functionals' values are single points on that structure and on its crystal's. By our own marks, a film keeps its phase if at most a twentieth of its middle layers' bonds break, as few are new, and as vectors they lie within 0.35 Å of the crystal's on average. A bond that moves by over 1.2 Å counts as broken.", "known_errors": ["We have no measured energy for this sort of ending.", "The crystals' ionisation energies in HSE06, one-shot or self-consistent, against 9 from photoemission on oxides and GaN: 7% off on average (our mark is 10%), and 3 are too large in size; the changes between them are 71% off (mark 50%), and 24 of 27 go the right way. This missed our marks.", "A search with twice the effort, from another seed, found a lower form, by over 0.02 J/m², in 3 of 34 films with an ending or moved ions that keep their phase. The largest gain was 0.09 J/m², or 8% of their mean surface energy.", "The records give the forms so found, but a film with no such start may have missed as much.", "In PBEsol, Quantum ESPRESSO's energies for each area differ from VASP's by 1.1% on average, in 82 of our bare films.", "On average over the 12 of our bare MgO films that had both, one-shot HSE06 differs from self-consistent HSE06 by 0.3% in the energy for each area, +0.18 eV (+3.1%) in the ionisation energy and +0.05 eV (+1.3%) in the gap."], "thickness_at_the_crystal's_density_nm": 1.48, "r²SCAN+rVV10_phase": "Of the 144 bonds that its middle has as cut, it has broken 0, and it has made 0 new. As vectors they lie 0.04 Å from the crystal's. The coordination there is 6.0. So it keeps its phase.", "energies": {"about": "The film's energy over that of its crystal and the gases, for the area of its two faces, so it's their mean. The cell takes up 4 NH3 and gives off 6 H2O, as free molecules at 0 K.", "surface_energy_J_per_m2": {"r²SCAN+rVV10": 5.316, "r²SCAN": 5.102, "PBEsol": 4.726, "LDA": 5.038, "one-shot HSE06": 4.815, "spread_as_percent_of_the_main_value": 11}, "the_compound's_usual_phase": "rock salt (Fm-3m)", "the_film's_energy_over_that_phase's_crystal_and_the_gases_meV_per_cation": {"r²SCAN+rVV10": 822.6, "r²SCAN": 789.5, "PBEsol": 731.3, "LDA": 779.5, "one-shot HSE06": 745.1}, "coverage": "2.02 × (3 O replaced by 2 N) per nm²", "energy_of_the_change_from_the_bare_film_eV": {"for": "each (3 O replaced by 2 N)", "r²SCAN+rVV10": 8.084, "r²SCAN": 7.996, "PBEsol": 7.308, "LDA": 7.698, "one-shot HSE06": 7.443, "methods_agree_on_the_sign": "yes"}}, "r²SCAN+rVV10_stress": {"about": "The film's stress beyond its crystal's, as the mean of its two faces. It's positive where a face would shrink, and x is along the cell's first axis.", "surface_stress_N_per_m": {"xx": -5.2, "yy": 0.2, "xy": 0.0}}, "levels_eV": {"the_top's_vacuum_over_the_bottom's": {"r²SCAN+rVV10": -0.01, "r²SCAN": -0.01, "PBEsol": -0.01, "LDA": -0.01}, "about_the_edges": "Against the vacuum beside each face. The film's own edges are its last filled and first empty levels, wherever in the film they lie. The crystal's edges are those of the bulk, placed by the mean potential at the middle layers' cations, so they leave out surface states and confinement.", "the_film's_own_edges": {"r²SCAN+rVV10": {"top": {"ionisation_energy": 4.46, "electron_affinity": 2.53}, "bottom": {"ionisation_energy": 4.47, "electron_affinity": 2.54}, "gap": 1.93}, "one-shot HSE06": {"top": {"ionisation_energy": 5.14, "electron_affinity": 2.43}, "bottom": {"ionisation_energy": 5.15, "electron_affinity": 2.43}, "gap": 2.72}}, "the_crystal's_edges": {"r²SCAN+rVV10": {"top": {"ionisation_energy": 5.68, "electron_affinity": -0.07}, "bottom": {"ionisation_energy": 5.69, "electron_affinity": -0.06}, "gap": 5.75}, "one-shot HSE06": {"top": {"ionisation_energy": 6.46, "electron_affinity": -0.14}, "bottom": {"ionisation_energy": 6.47, "electron_affinity": -0.13}, "gap": 6.6}}, "change_in_the_crystal's_ionisation_energy_from_the_bare_film_as_the_faces'_mean": {"r²SCAN+rVV10": -0.13, "one-shot HSE06": -0.13, "methods_agree_on_the_sign": "yes"}}, "r²SCAN+rVV10_structure": {"about": "Coordinations are Hoppe's effective ones, with their weighted bond lengths. An anion's charge is Bader's, with its hydrogens'. A face's anions are those down to 1.2 Å under its outer layer of cations.", "space_group_within_0.05_A": "P1", "its_cut_leaves_two_like_faces": true, "the_crystal": {"coordination": 6.0, "bond_A": 2.093, "bader_charge_e": 1.67, "anions": ["4 O on 6 cations at 2.09 Å, -1.67 e"]}, "layers_of_cations_from_the_top": {"coordination": [3.4, 5.1, 5.9, 6.0, 6.0, 6.0, 6.0, 5.9, 5.1, 3.4], "bond_A": [1.99, 2.068, 2.11, 2.091, 2.094, 2.094, 2.091, 2.11, 2.068, 1.991], "bader_charge_e": [1.62, 1.64, 1.66, 1.67, 1.67, 1.67, 1.67, 1.66, 1.64, 1.62]}, "spacings_between_them_A": [1.436, 1.444, 1.502, 1.47, 1.489, 1.47, 1.502, 1.444, 1.436], "their_changes_from_the_crystal's_percent": [-3.0, -2.4, 1.5, -0.7, 0.6, -0.7, 1.5, -2.4, -3.0], "each_face's_anions_and_any_foreign_ones_inside": {"top": ["1 N on 6 cations at 2.12 Å, -2.33 e", "1 O on 3 cations at 2.03 Å, -1.66 e", "2 O on 4 cations at 1.99 Å, -1.64 e"], "bottom": ["1 N on 6 cations at 2.12 Å, -2.33 e", "1 O on 3 cations at 2.04 Å, -1.66 e", "2 O on 4 cations at 1.99 Å, -1.64 e"], "inside": ["2 N on 6 cations at 2.11 Å, -2.33 e"]}, "cell_A": [[5.921, 0.0, 0.0], [0.0, 8.374, 0.0], [0.0, 0.0, 28.1]], "fractional_positions": {"O": "0.2498 0.8259 0.7512; 0.4874 0.2393 0.7369; 0.0120 0.2393 0.7369; 0.2498 0.5083 0.6893; 0.2497 0.0059 0.6785; 0.5014 0.2526 0.6320; 0.9981 0.2526 0.6320; 0.0050 0.7474 0.6308; 0.4945 0.7474 0.6307; 0.2497 0.4990 0.5801; 0.7497 0.5010 0.5796; 0.7497 0.9994 0.5791; 0.2498 0.0001 0.5779; 0.5001 0.2502 0.5264; 0.9996 0.7495 0.5263; 0.9993 0.2502 0.5263; 0.4998 0.7494 0.5260; 0.2498 0.4993 0.4742; 0.7496 0.4993 0.4741; 0.7492 0.0002 0.4735; 0.2501 0.0003 0.4732; 0.9996 0.7498 0.4220; 0.4996 0.7490 0.4207; 0.4996 0.2510 0.4205; 0.9996 0.2490 0.4200; 0.2443 0.4971 0.3693; 0.7549 0.4971 0.3693; 0.7480 0.0024 0.3679; 0.2512 0.0024 0.3679; 0.9996 0.7555 0.3214; 0.9995 0.2579 0.3107; 0.7618 0.9888 0.2630; 0.2372 0.9888 0.2630; 0.9994 0.5753 0.2488", "Mg": "0.4769 0.0029 0.7351; 0.0226 0.0029 0.7351; 0.4967 0.4647 0.7345; 0.0028 0.4647 0.7345; 0.7497 0.2347 0.6898; 0.2497 0.2426 0.6844; 0.2498 0.7583 0.6829; 0.7497 0.7485 0.6776; 0.5029 0.4987 0.6328; 0.9965 0.4987 0.6328; 0.9963 0.0010 0.6318; 0.5031 0.0010 0.6318; 0.7497 0.2509 0.5799; 0.2497 0.2493 0.5794; 0.2497 0.7500 0.5784; 0.7497 0.7496 0.5776; 0.4993 0.4989 0.5270; 0.0001 0.4991 0.5269; 0.0005 0.0007 0.5261; 0.4989 0.0008 0.5260; 0.2489 0.7505 0.4736; 0.7500 0.2492 0.4735; 0.7504 0.7504 0.4735; 0.2492 0.2492 0.4735; 0.4997 0.4991 0.4225; 0.9996 0.4995 0.4217; 0.9996 0.9994 0.4205; 0.4996 0.0011 0.4200; 0.2530 0.7506 0.3682; 0.7461 0.7506 0.3681; 0.7464 0.2485 0.3673; 0.2527 0.2485 0.3673; 0.4996 0.4980 0.3225; 0.9996 0.5079 0.3172; 0.9996 0.9922 0.3155; 0.4995 0.9844 0.3101; 0.7526 0.2143 0.2655; 0.2465 0.2142 0.2655; 0.7724 0.7524 0.2649; 0.2266 0.7524 0.2649", "N": "0.7497 0.5154 0.6924; 0.7497 0.9785 0.6919; 0.4995 0.7280 0.3081; 0.4995 0.2650 0.3076"}}, "run_times": ["a search of the faces with the learned potential PET-MAD, 5 runs (20 to 78 atoms): 69 to 419 s each on 16 vCPUs (AMD EPYC).", "relaxations with the learned potential PET-MAD (78 atoms): 35 s on 8 vCPUs (AMD EPYC).", "a film's PBEsol single point in Quantum ESPRESSO (20 atoms): 116 s on 16 vCPUs (AMD EPYC).", "a crystal's PBEsol single point in Quantum ESPRESSO (2 atoms): 17 s on 8 vCPUs (AMD EPYC)."]}